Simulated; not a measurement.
{"formula": "SrTaO2N", "space_group": "Pmn2_1", "property": "refractive index and optical absorption", "method": {"name": "r²SCAN by independent particles, moved to HSE06's gap, without excitons, local fields, phonons or spin–orbit coupling", "program": "dft", "known_error": "In our tests on 54 crystals with direct gaps over 1.2 eV, it missed the refractive index measured below the gap by 3% on average, while Abbe numbers were about a quarter too high, and absorption near the edge was often only half the measured."}, "notes": ["The onsets share the error of HSE06's gap. In our tests on 25 oxides of early transition metals to which it gave 2 to 4 eV, HSE06 missed the measured gap, mostly an edge of absorption, by 0.4 eV on average, and was usually too wide.", "The remaining notes are on the crystal's structure and ground state.", "The gap in r²SCAN is typically 20 to 30% too narrow, by our tests."], "caution": "Some of these results are doubtful; see the notes after them.", "structure": {"cell": {"a": 7.916, "b": 5.768, "c": 5.748}, "sites": [["Sr", "2a", 0, 0.23, 0], ["Sr", "2a", 0, 0.7669, 0.4982], ["Ta", "4b", 0.2486, 0.2688, 0.493], ["O", "2a", 0, 0.2311, 0.5559], ["O", "2a", 0, 0.7702, 0.9623], ["O", "4b", 0.2262, 0.9979, 0.2665], ["N", "4b", 0.2264, 0.4997, 0.2566]], "relaxed_in": "r²SCAN", "starting_structure": "a calculated one from the Open Quantum Materials Database"}, "values": {"refractive_index_at_long_wavelengths": 2.39, "electronic_permittivity": 5.72, "refractive_index_at_589_nm": 2.58, "refractive_index_at_589_nm_by_polarisation": {"along a": 2.26, "along b": 2.54, "along c": 2.89}, "birefringence_at_long_wavelengths": 0.381, "birefringence_at_589_nm": 0.631, "abbe_number": null, "onset_of_direct_absorption_at_1_per_μm_eV": 2.39, "onset_above_band_gap_eV": 0.22, "onset_of_direct_absorption_at_10_per_μm_eV": 3.64, "direct_absorption_at_589_nm_per_μm": 0, "efficiency_of_an_ideal_solar_cell_0.5_μm_thick_by_direct_absorption_percent": 13.7}, "ground_state": {"method": "r²SCAN", "program": "dft", "energy_above_hull_meV_per_atom": 0, "magnetic_order": "none"}, "notes_on_the_results": {"notes": ["Every transition is moved up by 0.67 eV, which makes the least direct gap 2.16 eV, as in HSE06. That is also its band gap.", "The transition across r²SCAN's least direct gap, at Γ, is weak: its Kane energy 2|p|²/m is 0.03 eV, as a mean over polarisations (0.09 along a, 0.00 along b and 0.00 along c). The first transition at that point whose mean Kane energy is 1 eV or more lies 0.23 eV higher.", "Some polarisation reaches 1 per μm at 2.37 eV, and at 3.53 eV all of them do, a spread of 1.16 eV. By axis, it is first reached at 3.53 eV along a, 2.78 eV along b and 2.37 eV along c.", "Up to 9 eV, the mean ε₂, smoothed by 0.1 eV, has peaks of 1.5 at 2.7 eV, 6.0 at 5.3 eV and 5.9 at 6.6 eV.", "The mean index rises by 0.2436 from 656 to 486 nm, for an Abbe number of 6.5, which doesn't count, since the crystal absorbs at or near those wavelengths.", "Sunlight (AM1.5G) offers 11.3 mA/cm² above the band gap of 2.16 eV, of which a film 500 nm thick on a mirror, with no reflection at its front, absorbs 8.0. With only the radiative loss of a perfect absorber with that gap, a film's efficiency would be 13.7%.", "Spin–orbit coupling, which is left out, narrows the least direct gap by 0.06 eV, and may move the onsets by as much. The absorption at 589 nm could then be much stronger."]}, "run_times": {"this_property": ["HSE06 single point (20 atoms, 64 k-points): 34 s on 16 vCPUs (AMD EPYC).", "r²SCAN single point with independent-particle optics (20 atoms, 72 k-points, 36-point k-mesh for the optics, 178 bands, k·p interpolation between the k-points): 2.1 min on 4 vCPUs (Intel Xeon).", "r²SCAN single point with independent-particle optics (20 atoms, 72 k-points, 1 k-point for the optics, 66 empty bands): 54 s on 4 vCPUs (Intel Xeon).", "Together these used 21 vCPU-minutes."]}}